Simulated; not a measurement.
{"formula": "Nd4GaSbS9", "space_group": "Aea2", "property": "orbital make-up of the electronic states", "method": {"name": "r²SCAN, with Löwdin's projections of the states", "program": "our DFT code", "known_error": "In our tests on 61 crystals, our DFT code and VASP agreed within 0.05 eV on a centre and 1 point on a share nine times in ten, but another choice of orbitals often changes a share by 10 to 60% of itself, and typically moves a centre by 0.1 eV, or by 0.3 for an early metal's d and 0.7 for a metal's p."}, "notes": ["Our DFT code projects the states on free atoms' orbitals, made orthogonal by Löwdin's method, and our own script averages over energy, so counts and shares are approximate.", "A shell's centre is the mean energy of the middle 80% of its filled states, over all its element's atoms, and its marks are the means around their 10% and 90% points. Its count includes its share of the bonds, so a formally empty shell has one too.", "Energies are from the valence-band top, and states are counted down to −17 eV. A shell may have gaps between its marks, so its centre is a mean and needn't be a level. Weight in a distant band can pull a mark far out, and the centre too.", "The shares of the highest filled and the lowest empty state are means over any states that are degenerate with them. Those within 0.3 eV can differ, since a flatter band nearby can outweigh that state.", "The rest of the states lies in shells that aren't named, such as most elements' outer s, or in no orbital, as between the atoms. Most metals' empty p shells aren't projected on, so their neighbours' counts and shares take in part of that weight.", "The d shell of Nd is wide enough to take in part of the neighbours' states, so its weight in the filled states can be too high.", "These states are calculated without spin–orbit coupling, which would split Sb 5p.", "The remaining notes are on the crystal's structure and ground state.", "Nd is calculated as trivalent, with its 4f electrons held in the core, so their moment and levels are left out. Its PAW file is pslibrary's, regenerated with an added f projector that was set by agreement with VASP.", "The gap in r²SCAN is usually too narrow, but the 4f levels that are left out, above all Pr's and Tb's, can really lie inside a wide gap, and make the real one narrower still.", "The ground state leaves out spin–orbit coupling, which may narrow its gap."], "structure": {"cell": {"a": 13.83, "b": 14.256, "c": 14.488}, "sites": [["Nd", "8b", 0.1001, 0.173, 0], ["Nd", "8b", 0.1043, 0.1111, 0.4479], ["Nd", "8b", 0.1822, 0.1663, 0.7171], ["Nd", "8b", 0.1857, 0.3914, 0.4892], ["Ga", "8b", 0.0924, 0.3961, 0.2268], ["Sb", "8b", 0.1138, 0.4232, 0.763], ["S", "4a", 0, 0, 0.0058], ["S", "4a", 0, 0, 0.6395], ["S", "8b", 0.0049, 0.1914, 0.8204], ["S", "8b", 0.0693, 0.2529, 0.5749], ["S", "8b", 0.0798, 0.0917, 0.251], ["S", "8b", 0.1004, 0.4097, 0.932], ["S", "8b", 0.1878, 0.3045, 0.1329], ["S", "8b", 0.1998, 0.4857, 0.3113], ["S", "8b", 0.2463, 0.2336, 0.3842], ["S", "8b", 0.2521, 0.0582, 0.5693]], "relaxed_in": "r²SCAN", "starting_structure": "a measured one from the Crystallography Open Database"}, "values": {"filled_shells": {"Nd 5d": {"electrons_per_atom": 1.8, "centre_eV": null, "lower_mark_eV": null, "upper_mark_eV": -0.9}, "Ga 4s": {"electrons_per_atom": 1.0, "centre_eV": -7.28, "lower_mark_eV": -12.7, "upper_mark_eV": -4.4}, "Ga 4p": {"electrons_per_atom": 1.6, "centre_eV": null, "lower_mark_eV": null, "upper_mark_eV": -1.7}, "Sb 5s": {"electrons_per_atom": 1.8, "centre_eV": -8.02, "lower_mark_eV": -13.4, "upper_mark_eV": -1.5}, "Sb 5p": {"electrons_per_atom": 2.4, "centre_eV": null, "lower_mark_eV": null, "upper_mark_eV": -0.9}, "S 3p": {"electrons_per_atom": 4.7, "centre_eV": -1.83, "lower_mark_eV": -3.8, "upper_mark_eV": -0.5}}, "shares_within_0.3_eV_of_the_valence_band_top_percent": {"S 3p": 88, "Nd 5d": 5, "Sb 5p": 3, "Sb 5s": 1, "the rest": 2}, "shares_within_0.3_eV_of_the_conduction_band_bottom_percent": {"Nd 5d": 49, "Sb 5p": 19, "S 3p": 15, "Ga 4s": 3, "Sb 5s": 1, "Ga 4p": 1, "the rest": 11}, "shares_of_the_highest_filled_state_percent": {"S 3p": 86, "Nd 5d": 6, "Sb 5p": 3, "Sb 5s": 2, "the rest": 2}, "shares_of_the_lowest_empty_state_percent": {"Nd 5d": 65, "S 3p": 9, "Sb 5p": 6, "Ga 4s": 4, "Ga 4p": 2, "Sb 5s": 1, "the rest": 13}}, "ground_state": {"method": "r²SCAN", "program": "our DFT code", "energy_above_hull_meV_per_atom": 0, "magnetic_order_without_4f_moments": "none"}, "notes_on_the_results": {"notes": ["Part of Nd 5d lies far down, among the s bands, which pull its lower mark down to −10.8 eV, and can pull its centre too, which comes out at −2.94 eV, so neither is given as a value.", "Part of Ga 4p lies far down, among the s bands, which pull its lower mark down to −11.9 eV, and can pull its centre too, which comes out at −5.81 eV, so neither is given as a value.", "Part of Sb 5p lies far down, among the s bands, which pull its lower mark down to −11.2 eV, and can pull its centre too, which comes out at −3.83 eV, so neither is given as a value."]}, "run_times": {"this_property": ["Our DFT code, r²SCAN single point with density of states (60 atoms, 3×3×3 k-mesh, 144-point k-mesh for the density of states): 14 min on 16 vCPUs (AMD EPYC)."]}}